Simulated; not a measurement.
{"formula": "Ga4SbAs3", "space_group": "P-43m", "property": "a calculation that gave no result", "of": {"calculation": "a search for hops in a learned potential", "settings": {"ion": "As", "by": "interstitial"}}, "method": {"name": "a search for hops in a learned potential, for the crystal as relaxed in r²SCAN+rVV10", "program": "UPET 0.3.1, and the DFT code"}, "notes": ["The remaining notes are on the crystal's structure and ground state.", "The ground state's two gaps alone don't show whether spin–orbit coupling has inverted the bands.", "With spin–orbit coupling a gap in r²SCAN+rVV10 is usually too narrow, unless the bands are inverted, so it needn't be nearer the real one than the gap without."], "caution": "The crystal's structure or ground state is in some doubt; see the notes after the results.", "structure": {"cell": {"a": 5.764}, "sites": [["Ga", "4e", 0.2584, 0.2584, 0.2584], ["Sb", "1a", 0, 0, 0], ["As", "3c", 0, 0.5, 0.5]], "relaxed_in": "r²SCAN+rVV10", "starting_structure": "an ordered model of a disordered alloy, made by putting other elements into a structure from the Materials Project or the Crystallography Open Database and relaxing it with the learned potential PET-OMat"}, "ground_state": {"method": "r²SCAN+rVV10", "program": "dft", "energy_above_hull_meV_per_atom": 29, "magnetic_order": "none"}, "notes_on_the_results": {"notes": ["No barrier is given for interstitial As, since the learned potential PET-MAD lets the extra As bond to another, as a neutral atom would and an ion wouldn't, so it may have missed the ion's own hops. So DFT had no sound path to calculate. The search ran in the learned potential PET-MAD, in a supercell of 64 atoms that repeats every 11.5 Å, with the crystal's lattice held. The interstitial and its saddles were then relaxed again in a cell of 256 atoms (20.0 Å), whose energies are given. The potential has no notion of charge. The interstitial can rest in several forms. Form A is a pair of As atoms 2.32 Å apart that share one As site. Form B, which is 0.34 eV higher, is at (0.04, 0.18, 0.43), with 1 Ga at 2.30 Å and 1 As at 2.35 Å. Form C, which is 0.64 eV higher, is at (0.36, 0.36, 0.48), with 1 Ga at 2.29 Å and 2 As at 2.44 Å. Energies are counted from the interstitial's lowest form. The interstitial's lowest hops are one from form A to form A, of 1.56 Å along ⟨110⟩, with its saddle at 0.19 eV; one from form B to form B, of 1.98 Å along ⟨110⟩, at 0.66 eV; one from form A to form B, in which 2 atoms move together, by 1.74 and 1.26 Å, at 0.69 eV; one from form A to form C, in which 2 atoms move together, by 1.26 and 1.26 Å, at 0.74 eV; one from form B to form B, of 1.00 Å, at 0.92 eV. Of 26 candidate hops, 10 were followed to a saddle, and 5 of those proved to be several hops in a row. As the potential relaxes them, without DFT, the hops that it followed to a saddle cross the crystal in all three directions at 0.74 eV. That figure doesn't count as a value. Every barrier, place, length and energy here, but the perfect crystal's, comes from structures that the learned potential relaxed and DFT didn't. In the supercell the potential has 0.70 eV for the saddle that limits its own easiest path, and on the same structures, with no atom moved, a second potential, PET-OMat, has 0.61 eV.", "The remaining notes are on the crystal's structure and ground state.", "In r²SCAN+rVV10, a gap as narrow as this crystal's is often half the real one, or less."]}, "run_times": {"this_calculation": ["The learned potential PET-MAD, relaxations and nudged elastic bands for an interstitial's hops (65 atoms, at least 10 paths, minima and saddles relaxed again with 257 atoms): 14 min on 16 vCPUs (Intel Xeon)."]}}